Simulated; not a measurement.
{"formula": "Sc6Pt5Sn", "space_group": "P2/m", "property": "optical response and colour of a metal", "method": {"name": "r²SCAN", "program": "dft", "known_error": "In our tests on 21 metals, its reflectance near 633 nm missed the measured one by 4 percentage points in the median, but by 19 to 28 in copper, TiN and AuAl₂, and in an earlier test by 38 in VN."}, "notes": ["The spectrum is that of independent particles, without local fields or spin–orbit coupling. The free electrons' damping isn't calculated, but taken as 0.1 eV. The transitions between bands are smeared by 0.1 eV, and their lifetimes, which would smooth peaks and dips, are left out.", "A reflectance is a flat surface's at normal incidence, and the colour is that of its mirror reflection in daylight. They and ε are means over polarisations. The film is free-standing and has that mean ε, and the sunlight is AM1.5G. The sphere is far smaller than the wavelength, and a value for a range is a mean over photon energy. The dip is the lowest clear local minimum from 390 to 750 nm, and its place is only rough.", "The lowest plasmon is taken as the first energy at which ε₁ rises through zero with an ε₂ under 2, or under 5 if that zero is sharp. The strongest peak of energy loss can lie far higher. Over 8 eV ε₁ often grazes zero, so the plasmon can be many eV wide, and another zero could have counted. Its energy hasn't been tested against measurement."], "values": {"unscreened_plasma_energy_of_free_electrons_eV": 4.24, "least_unscreened_plasma_energy_over_polarisations_eV": 3.64, "polarisation_of_plasmon_and_onset": "in the direction in which the crystal conducts best", "lowest_plasmon_eV": 12.55, "interband_onset_eV": null, "reflectance_percent": {"450 nm": 28, "550 nm": 40, "633 nm": 53, "650 nm": 55}, "permittivity_at_633_nm": {"ε1": -4.2, "ε2": 8.9}, "dip_in_reflectance": {"wavelength_nm": 440, "reflectance_percent": 28}, "interband_ε2": {"0.5 eV": 99, "0.75 eV": 51, "1 eV": 29, "1.25 eV": 17, "1.5 eV": 12, "2 eV": 8.4, "3 eV": 6.8, "5 eV": 15}, "plasmonic_quality_−ε1/ε2_at_633_nm": 0.46, "colour_CIELAB": {"L*": 70, "a*": 7, "b*": 16, "C*": 17}, "sunlight_absorbed_by_an_opaque_piece_percent": 41, "daylight_through_a_10_nm_film_percent": 48, "width_of_hyperbolic_range_eV": 0.0, "absorption_of_a_small_sphere_in_water_um2_per_um3": {"400 to 700 nm": 24, "700 to 1350 nm": 6.8}, "mean_interband_ε2_from_800_to_2500_nm": 36}, "structure": {"cell": {"a": 4.701, "b": 6.584, "c": 7.507, "beta": 107.52}, "sites": [["Sc", "2i", 0, 0.2309, 0], ["Sc", "4o", 0.3231, 0.2488, 0.6534], ["Pt", "1d", 0.5, 0, 0], ["Pt", "2m", 0.1776, 0, 0.3426], ["Pt", "2n", 0.1543, 0.5, 0.2924], ["Sn", "1e", 0.5, 0.5, 0]], "relaxed_in": "r²SCAN", "starting_structure": "a calculated one from the Alexandria database"}, "ground_state": {"method": "r²SCAN", "program": "dft", "energy_above_hull_meV_per_atom": 57, "magnetic_order": "none"}, "notes_on_the_results": {"notes": ["The free electrons' plasma energy is 4.24 eV (5.1 along b, 3.8 at 21° from a and 3.6 at 39° from c). The plasmon is given for light polarised in the direction in which the crystal conducts best. That polarisation's ε₁ first rises through zero at 2.34 eV, but with an ε₂ of 7.0 that is too damped to count as a plasmon. The lowest zero that is sharp, or has little loss, is the plasmon at 12.55 eV.", "Up to 8 eV, the mean ε₂ of the transitions between bands has a local peak of 16 at 4.6 eV. For light polarised in the direction in which the crystal conducts best, the ε₂ of the transitions between bands is already over 1 at 0.3 eV, the lowest energy that is looked at, so no onset is given. A clear window, in which it stays under 1 just above the plasmon, is looked for only where the plasmon lies under 5 eV.", "At 633 nm, depending on the polarisation, the reflectance runs from 52 to 54%, a contrast of 2 points.", "Between 0.5 and 5 eV, a small sphere of it in water absorbs with its most prominent peak at 2.26 eV, where its cross-section for each volume is 29 μm² per μm³ and ε is −1.3 + 7.1i for the polarisation that absorbs most. By 5 eV that cross-section has risen further, to 36. The sphere's plasmon needs ε₁ near −3.5 and a small ε₂.", "From 4.76 eV to 4.86 eV, ε₁ is negative for one polarisation and positive for another, and that is the widest of several such stretches. But to count as hyperbolic it has to be larger in size than ε₂ in both, and no such range is 0.05 eV wide. Within that stretch it comes nearest at 4.83 eV, where ε is −0.34 + 15i along b and 0.39 + 16i at 44° from a."]}, "run_times": {"this_property": ["r²SCAN single point with independent-particle optics (12 atoms, 270 k-points, 135-point k-mesh for the optics, 207 bands, k·p interpolation between the k-points): 58 s on 16 vCPUs (AMD EPYC)."]}}